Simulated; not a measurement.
{"subject": "A step of wet etching: the Si–Si bond of SiH₂(OH)–Si(SiH₃)₂GeH₃, attacked in water by OH⁻, with 3 further water molecules", "context": "The cluster is a free molecule that stands for one site of SiGe, with no lattice to hold it. The etchant is met in TMAH, KOH and ammonia baths. Clusters and etchants are crossed systematically, so this needn't be a workable etch, and one step's rate isn't a film's etch rate.", "cluster_smiles": "O[SiH2:1][Si:2]([SiH3])([SiH3])[GeH3]", "etchant_smiles": "[OH-:3]", "numbered_atoms": "1 is the centre, 2 leaves it, and 3 or an atom like it attacks. Protons on N, O, S and halogens are free to move, so the names are of the starting forms.", "total_charge": -1, "method": {"search": "A learned potential (OrbMol-v2), with a correction for the solvent that we fitted to DFT, searched at random for the complexes, intermediates and saddles, with protons passing directly or by way of the other molecules. It kept only paths on which the named etchant breaks the named bond, though a water may bind the centre too, and which leave the cluster's other bonds whole. So an attack by another of the molecules, on another bond or on a capping group may be faster. Most of that search ran on a quicker network that we taught to copy the potential, which then refined the lowest. All structures are closed shells, so no path by way of radicals, or of the solid's own electrons and holes, was searched.", "structures_and_vibrations": "B3LYP-D4 in PySCF, in a C-PCM continuum of water with SMD's radii (but at least 2 Å for metals), then converged the lowest candidates, followed each saddle downhill to both its ends by relaxations in short steps, and gave the vibrations, by differences of its forces. Its basis is def2-SVP on H to F, and def2-TZVP on heavier atoms without the main groups' f functions, with diffuse functions on N, chalcogens and halogens. Every structure, vibration and energy here is from DFT or beyond. ", "energies": "Final energies are single points by PySCF, in the def2-TZVPD basis with density fitting, in SMD's continuum of water at 25 °C, with SMD18's radii for Br and I and at least 2 Å for each metal. Elements past Kr have def2's scalar-relativistic core potentials, and there is no other relativity, no spin–orbit coupling and no counterpoise correction. The second continuum is C-PCM, with 1.2 times the van der Waals radii (1.32 Å for H, and at least 2.4 Å for metals) and no surface tensions. The values in a vacuum are on the same structures. There most ions with two or more negative charges don't bind their last electrons, which only the basis holds in. CCSD(T) is a composite estimate of its basis limit in a vacuum, with ωB97M-V's solvation energy added: Hartree–Fock in quadruple zeta, MP2's correlation extrapolated from triple and quadruple zeta (both by PySCF), and Psi4's DLPNO-CCSD(T) less its local MP2 in triple zeta, with its normal cut-offs, but for a tight one on pairs and looser ones on triples. The bases are jun-cc-pV(n+d)Z for H, B to F and Al to Cl, cc-pwCVnZ for the d block, and aug-cc-pwCVnZ less its highest diffuse shell for the heavier p block, with core potentials from Cu on. The d block's outer cores and the heavier p block's d shells are correlated, and other cores are frozen. On 14 small reactions of ours, the local approximation was 0.014 eV (0.6% of their mean size) from canonical CCSD(T) on average, and at most 0.04 eV (3%), and bound every complex a little too weakly.", "charges_and_bond_orders": "Charges, Wiberg's bond orders (both in intrinsic atomic orbitals) and frontier levels are ωB97M-V's in SMD. Atoms are numbered by their lines in that point's own structure, and angles are in degrees.", "free_energies": "A free energy adds to each method's energy the zero-point and thermal terms of a rigid rotor and harmonic oscillator, with Grimme's free-rotor entropy for soft modes, at 1 mol/L. Each state is the lowest arrangement that was found for it, with no symmetry number or entropy of conformers, so values are for one bond. Changes of conformer and of hydrogen bonds, the moves of protons away from an intermediate's centre or within the reactants' and products' complexes, and a metal's uptake of water are all taken to be fast.", "barriers_and_rates": "The barrier is the largest rise in free energy along the path, from the separate reactants, their complex, or any intermediate that is reached before that rise's top. B3LYP-D4, with estimated thermal terms, judges which minima off the path are so reached. But where such a minimum seemed deep enough to raise the barrier, and its way in lay within about 30 kJ/mol of that top, ωB97M-V at 25 °C settles it for all methods. Every method's barrier is along the path that is lowest by ωB97M-V, which needn't be its own lowest. Rates are Eyring's, with no tunnelling or recrossing. The continuum is that of pure water at 25 °C at every temperature, which is a rough stand-in for a hot or concentrated bath, and its own entropy is counted in the energy. Bringing molecules together costs a gas's entropy here, so a barrier from the separate reactants probably grows too fast with temperature, by roughly 15 kJ/mol in 100 K, and these rates give no reliable activation energy."}, "known_errors": "These calculations missed their check against measurements, in every method. On 31 measured rates of molecules in water, ωB97M-V's barriers are 13 kJ/mol (17%) off on average, which is over a hundredfold in rate. It orders 49 of 53 clearly different pairs of molecules' rates rightly, but its differences are about as far off as the measured ones are large. Against 19 etch rates of Si, Ge and their compounds, each taken as one site's barrier, it's 27 kJ/mol (30%) off, and orders only 16 of 21 clear pairs rightly, so it doesn't predict selectivities. Its 22 activation energies are 30 kJ/mol (51%) too low on average. No molecule tested an oxidation, fluoride's attack on Si, or any bond of Si or Ge but Si–O, and nothing tested HfO₂, ZrO₂, a low-k film or any III–V compound but AlN. For Si–Si and Si–H bonds, ωB97M-V's barriers are 4 kJ/mol (5%) off on average against five etch rates of silicon, in baths with no oxidant. Water's own path also runs in such a bath, so a barrier above water's doesn't mean that this etchant slows the step. In our own tests, three new searches in place of the one, with an earlier and less thorough way of following them up, moved 102 barriers by 4 kJ/mol (6%) on average, 13 of them by over 10, and by at most 26. Converging and vibrating the structures again in a triple-zeta basis on every atom moved 21 smaller cases' barriers by 1.2 kJ/mol (1.4%) on average, and by at most 4. The forces leave out the grid's response. Adding it, on a finer grid, moved 34 structures' free energies by 0.3 kJ/mol on average (0.4% of a typical barrier), and by at most 3.", "separate_reactants": {"about": "The zero of every level is the cluster alone at 1 mol/L, and the etchant together with its waters at 1 mol/L, each in the continuum.", "cluster": {"centre": "Si2", "centre's_charge": 0.91, "centre's_neighbours": [{"atoms": "Si2–Si3", "group": "Si(Ge)(Si)(Si), which leaves", "length_ang": 2.344, "bond_order": 0.94, "charge": -0.2}, {"atoms": "Si2–O1", "group": "OH", "length_ang": 1.67, "bond_order": 0.75, "charge": -0.91, "hydrogen_bonds_accepted": 0, "angle_from_the_leaving_atom": 111}, {"atoms": "Si2–H8", "group": "H", "length_ang": 1.489, "bond_order": 0.9, "charge": -0.17, "angle_from_the_leaving_atom": 110}, {"atoms": "Si2–H9", "group": "H", "length_ang": 1.483, "bond_order": 0.93, "charge": -0.15, "angle_from_the_leaving_atom": 112}], "highest_filled_eV": -9.408, "lowest_empty_eV": 0.672}, "etchant_with_its_waters": {"molecules": "OH⁻ + 3 H₂O", "highest_filled_eV": -9.85}}, "mechanism": "associative: the centre takes a new group, and the bond breaks afterwards", "lowest_path_found": [{"point": "the reactants' complex", "molecules": "GeSi₄H₁₁O⁻ + 4 H₂O", "free_energy_at_25_C_kJ_per_mol": {"ωB97M-V": -13.3, "PBE0-D3(BJ)": -15.1, "r²SCAN-D4": -17.3, "LC-ωPBE-D3(BJ)": -9.3, "ωB97M-V in C-PCM": -13.1}, "energy_without_thermal_terms_by_ωB97M-V_kJ_per_mol": -82.9, "centre": "Si2", "centre's_charge": 0.91, "centre's_neighbours": [{"atoms": "Si2–Si3", "group": "Si(Ge)(Si)(Si), which leaves", "length_ang": 2.362, "bond_order": 0.9, "charge": -0.21}, {"atoms": "Si2–O1", "group": "O", "length_ang": 1.613, "bond_order": 0.91, "charge": -1.03, "hydrogen_bonds_accepted": 3, "angle_from_the_leaving_atom": 111}, {"atoms": "Si2–H12", "group": "H", "length_ang": 1.499, "bond_order": 0.88, "charge": -0.2, "angle_from_the_leaving_atom": 106}, {"atoms": "Si2–H13", "group": "H", "length_ang": 1.498, "bond_order": 0.88, "charge": -0.19, "angle_from_the_leaving_atom": 108}]}, {"point": "saddle 1", "what": "Between the two ends of its descents, Si2–O7 forms.", "unstable_mode_per_cm": "128i", "that_mode_mostly_changes": ["Si2–O7"], "free_energy_at_25_C_kJ_per_mol": {"ωB97M-V": 42.1, "PBE0-D3(BJ)": 46.2, "r²SCAN-D4": 39.4, "LC-ωPBE-D3(BJ)": 49.3, "ωB97M-V in C-PCM": 36.1}, "energy_without_thermal_terms_by_ωB97M-V_kJ_per_mol": -34.2, "centre": "Si2", "centre's_charge": 0.9, "centre's_neighbours": [{"atoms": "Si2–Si3", "group": "Si(Ge)(Si)(Si), which leaves", "length_ang": 2.345, "bond_order": 0.93, "charge": -0.17}, {"atoms": "Si2–O1", "group": "OH", "length_ang": 1.676, "bond_order": 0.74, "charge": -0.89, "hydrogen_bonds_accepted": 1, "angle_from_the_leaving_atom": 119}, {"atoms": "Si2–O7", "group": "OH", "length_ang": 2.449, "bond_order": 0.16, "charge": -0.91, "hydrogen_bonds_accepted": 2, "angle_from_the_leaving_atom": 82}, {"atoms": "Si2–H12", "group": "H", "length_ang": 1.484, "bond_order": 0.89, "charge": -0.18, "angle_from_the_leaving_atom": 116}, {"atoms": "Si2–H13", "group": "H", "length_ang": 1.512, "bond_order": 0.84, "charge": -0.23, "angle_from_the_leaving_atom": 102}]}, {"point": "intermediate 1", "what": "an adduct", "molecules": "GeSi₄H₁₃O₂⁻ + 3 H₂O", "free_energy_at_25_C_kJ_per_mol": {"ωB97M-V": -0.2, "PBE0-D3(BJ)": 6.8, "r²SCAN-D4": 3.1, "LC-ωPBE-D3(BJ)": 16.4, "ωB97M-V in C-PCM": -3.9}, "energy_without_thermal_terms_by_ωB97M-V_kJ_per_mol": -79.4, "centre": "Si2", "centre's_charge": 1.1, "centre's_neighbours": [{"atoms": "Si2–Si3", "group": "Si(Ge)(Si)(Si), which leaves", "length_ang": 2.553, "bond_order": 0.66, "charge": -0.25}, {"atoms": "Si2–O1", "group": "OH", "length_ang": 1.708, "bond_order": 0.65, "charge": -0.88, "hydrogen_bonds_accepted": 1, "angle_from_the_leaving_atom": 88}, {"atoms": "Si2–O9", "group": "OH", "length_ang": 1.783, "bond_order": 0.51, "charge": -0.94, "hydrogen_bonds_accepted": 1, "angle_from_the_leaving_atom": 176}, {"atoms": "Si2–H12", "group": "H", "length_ang": 1.494, "bond_order": 0.85, "charge": -0.22, "angle_from_the_leaving_atom": 89}, {"atoms": "Si2–H13", "group": "H", "length_ang": 1.498, "bond_order": 0.83, "charge": -0.23, "angle_from_the_leaving_atom": 85}]}, {"point": "saddle 2", "what": "Between the two ends of its descents, Si2–Si3 breaks.", "unstable_mode_per_cm": "104i", "that_mode_mostly_changes": ["Si2–Si3"], "free_energy_at_25_C_kJ_per_mol": {"ωB97M-V": 0.8, "PBE0-D3(BJ)": 8.6, "r²SCAN-D4": 5.6, "LC-ωPBE-D3(BJ)": 21.7, "ωB97M-V in C-PCM": -4.0}, "energy_without_thermal_terms_by_ωB97M-V_kJ_per_mol": -78.9, "centre": "Si2", "centre's_charge": 1.16, "centre's_neighbours": [{"atoms": "Si2–Si3", "group": "Si(Ge)(Si)(Si), which leaves", "length_ang": 2.72, "bond_order": 0.54, "charge": -0.3}, {"atoms": "Si2–O1", "group": "OH", "length_ang": 1.695, "bond_order": 0.67, "charge": -0.88, "hydrogen_bonds_accepted": 1, "angle_from_the_leaving_atom": 86}, {"atoms": "Si2–O9", "group": "OH", "length_ang": 1.753, "bond_order": 0.55, "charge": -0.93, "hydrogen_bonds_accepted": 1, "angle_from_the_leaving_atom": 176}, {"atoms": "Si2–H12", "group": "H", "length_ang": 1.485, "bond_order": 0.86, "charge": -0.21, "angle_from_the_leaving_atom": 86}, {"atoms": "Si2–H13", "group": "H", "length_ang": 1.487, "bond_order": 0.84, "charge": -0.22, "angle_from_the_leaving_atom": 81}]}, {"point": "intermediate 2", "what": "an intermediate with the bond broken and a new group on the centre", "molecules": "GeSi₃H₉⁻ + SiH₄O₂ + 3 H₂O", "free_energy_at_25_C_kJ_per_mol": {"ωB97M-V": -45.5, "PBE0-D3(BJ)": -36.9, "r²SCAN-D4": -40.9, "LC-ωPBE-D3(BJ)": -16.1, "ωB97M-V in C-PCM": -55.8}, "energy_without_thermal_terms_by_ωB97M-V_kJ_per_mol": -120.5, "centre": "Si2", "centre's_charge": 1.37, "centre's_neighbours": [{"atoms": "Si2–Si3", "group": "Si(Ge)(Si)(Si), which leaves", "length_ang": 4.145, "bond_order": 0, "charge": -0.46}, {"atoms": "Si2–O1", "group": "OH", "length_ang": 1.656, "bond_order": 0.74, "charge": -0.9, "hydrogen_bonds_accepted": 1, "angle_from_the_leaving_atom": 48}, {"atoms": "Si2–O7", "group": "OH", "length_ang": 1.64, "bond_order": 0.79, "charge": -0.95, "hydrogen_bonds_accepted": 0, "angle_from_the_leaving_atom": 105}, {"atoms": "Si2–H12", "group": "H", "length_ang": 1.477, "bond_order": 0.89, "charge": -0.19, "angle_from_the_leaving_atom": 146}, {"atoms": "Si2–H13", "group": "H", "length_ang": 1.483, "bond_order": 0.86, "charge": -0.22, "angle_from_the_leaving_atom": 67}], "imaginary_modes_counted_as_real_per_cm": ["9i"]}, {"point": "saddle 3", "what": "Between the two ends of its descents, H11 moves from O1 to Si3.", "unstable_mode_per_cm": "1595i", "that_mode_mostly_changes": ["O1–H11", "Si3–H11"], "free_energy_at_25_C_kJ_per_mol": {"ωB97M-V": -20.5, "PBE0-D3(BJ)": -17.1, "r²SCAN-D4": -32.0, "LC-ωPBE-D3(BJ)": -1.0, "ωB97M-V in C-PCM": -24.5}, "energy_without_thermal_terms_by_ωB97M-V_kJ_per_mol": -85.4, "centre": "Si2", "centre's_charge": 1.35, "centre's_neighbours": [{"atoms": "Si2–Si3", "group": "SiH(Ge)(Si)(Si), which leaves", "length_ang": 4.07, "bond_order": 0, "charge": -0.26}, {"atoms": "Si2–O1", "group": "O", "length_ang": 1.62, "bond_order": 0.86, "charge": -1.01, "hydrogen_bonds_accepted": 2, "angle_from_the_leaving_atom": 43}, {"atoms": "Si2–O10", "group": "OH", "length_ang": 1.657, "bond_order": 0.75, "charge": -0.96, "hydrogen_bonds_accepted": 0, "angle_from_the_leaving_atom": 112}, {"atoms": "Si2–H12", "group": "H", "length_ang": 1.493, "bond_order": 0.84, "charge": -0.25, "angle_from_the_leaving_atom": 70}, {"atoms": "Si2–H13", "group": "H", "length_ang": 1.487, "bond_order": 0.87, "charge": -0.22, "angle_from_the_leaving_atom": 142}], "other_changing_bonds": [{"atoms": "O1–H11", "length_ang": 1.319, "bond_order": 0.33}, {"atoms": "Si3–H11", "length_ang": 1.768, "bond_order": 0.59}]}, {"point": "the products' complex", "molecules": "GeSi₃H₁₀ + SiH₃O₂⁻ + 3 H₂O", "free_energy_at_25_C_kJ_per_mol": {"ωB97M-V": -95.1, "PBE0-D3(BJ)": -71.6, "r²SCAN-D4": -87.7, "LC-ωPBE-D3(BJ)": -79.0, "ωB97M-V in C-PCM": -91.7}, "energy_without_thermal_terms_by_ωB97M-V_kJ_per_mol": -162.1, "centre": "Si2", "centre's_charge": 1.34, "centre's_neighbours": [{"atoms": "Si2–Si3", "group": "SiH(Ge)(Si)(Si), which leaves", "length_ang": 4.024, "bond_order": 0, "charge": 0.04}, {"atoms": "Si2–O1", "group": "O", "length_ang": 1.599, "bond_order": 0.95, "charge": -1.09, "hydrogen_bonds_accepted": 2}, {"atoms": "Si2–O7", "group": "OH", "length_ang": 1.667, "bond_order": 0.72, "charge": -0.95, "hydrogen_bonds_accepted": 0}, {"atoms": "Si2–H12", "group": "H", "length_ang": 1.497, "bond_order": 0.84, "charge": -0.24}, {"atoms": "Si2–H13", "group": "H", "length_ang": 1.498, "bond_order": 0.81, "charge": -0.27}], "imaginary_modes_counted_as_real_per_cm": ["28i"]}], "barrier": {"at_25_C_kJ_per_mol": {"ωB97M-V": 55.4, "PBE0-D3(BJ)": 61.3, "r²SCAN-D4": 56.7, "LC-ωPBE-D3(BJ)": 58.7, "ωB97M-V in C-PCM": 49.3}, "range_over_the_methods_kJ_per_mol": 12.0, "that_range_as_percent_of_ωB97M-V's_barrier": 22, "by_ωB97M-V_it_runs": "from the reactants' complex to saddle 1", "its_parts_by_ωB97M-V_kJ_per_mol": {"energy_in_a_vacuum": 35.0, "the_continuum": 13.6, "zero_point_energy": -0.2, "thermal_enthalpy": -4.8, "minus_T_times_entropy": 11.7}, "the_same_rise_by_the_structures'_B3LYP-D4_kJ_per_mol": 65.1}, "rates": [{"celsius": 25, "barrier_by_ωB97M-V_kJ_per_mol": 55.4, "log10_of_the_rate_per_second_with_1_mol_per_L_of_etchant": {"ωB97M-V": 3.1, "PBE0-D3(BJ)": 2.1, "r²SCAN-D4": 2.9, "LC-ωPBE-D3(BJ)": 2.5, "ωB97M-V in C-PCM": 4.2}, "log10_of_the_dilute_rate_constant_from_the_separate_reactants_by_ωB97M-V_L_per_mol_s": 5.4}, {"celsius": 80, "barrier_by_ωB97M-V_kJ_per_mol": 56.9, "log10_of_the_rate_per_second_with_1_mol_per_L_of_etchant": {"ωB97M-V": 4.4, "PBE0-D3(BJ)": 3.6, "r²SCAN-D4": 4.3, "LC-ωPBE-D3(BJ)": 3.8, "ωB97M-V in C-PCM": 5.3}}], "net_reaction": {"about": "That bond's reaction with the neutral reagent, between separate molecules in the continuum with no explicit water, each at 1 mol/L but for water, which is pure. Against eight measured equilibria, ωB97M-V's net reactions are 28 kJ/mol (109%) too favourable for the four in which HF replaces a borate's OH, and 6 (47%) off on average for the rest.", "smiles": "O + O[SiH2][Si]([SiH3])([SiH3])[GeH3] >> O[SiH2]O + [SiH3][SiH]([SiH3])[GeH3]", "free_energy_at_25_C_kJ_per_mol": {"ωB97M-V": -103.5, "PBE0-D3(BJ)": -81.2, "r²SCAN-D4": -95.7, "LC-ωPBE-D3(BJ)": -87.3, "CCSD(T)": -98.4, "ωB97M-V in C-PCM": -108.3}, "energy_without_thermal_terms_by_ωB97M-V_kJ_per_mol": -84.2}, "other_saddles_or_held_points": {"about": "These are the structures' own B3LYP-D4 energies, with no thermal terms, above the reactants' complex. None is on the paths above.", "list": [{"between": ["the reactants' complex", "intermediate 2"], "is_a_saddle": true, "energy_kJ_per_mol": 82.5, "changing_bonds_ang": ["Si–Si 2.43", "Si–O 2.21", "O–H 1.10", "O–H 1.36"]}]}, "starts_in_the_search": 8919, "series": ["SiH₂(OH) bound to a larger piece of Si or SiGe, in which what changes is the group that leaves", "SiH₂(OH)–Si(SiH₃)₂GeH₃ with each etchant"], "structures_ang": {"the separate cluster": ["O -2.854 1.189 0.483", "Si -1.349 1.243 1.203", "Si 0.197 -0.092 0.053", "Si 2.284 0.007 1.115", "Si -0.576 -2.304 0.003", "Ge 0.383 0.737 -2.188", "H -2.910 1.343 -0.472", "H -0.854 2.646 1.270", "H -1.579 0.760 2.586", "H 2.190 -0.510 2.506", "H 3.279 -0.813 0.375", "H 2.776 1.410 1.167", "H -0.735 -2.834 1.384", "H -1.895 -2.376 -0.681", "H 0.379 -3.178 -0.728", "H 0.955 2.170 -2.187", "H 1.315 -0.161 -3.027", "H -1.004 0.766 -2.863"], "the reactants' complex": ["O 0.554 1.668 0.120", "Si 0.539 0.823 1.495", "Si -0.082 -1.423 1.111", "Si -0.894 -2.438 3.059", "Si 1.704 -2.704 0.304", "Ge -1.815 -1.462 -0.542", "O 1.669 4.049 -0.202", "O -0.601 1.941 -3.466", "O -1.754 2.405 -0.940", "O 1.547 0.729 -2.132", "H -0.900 2.108 -0.499", "H -0.438 1.368 2.492", "H 1.864 0.817 2.194", "H -1.273 -3.857 2.815", "H 0.130 -2.421 4.139", "H -2.099 -1.724 3.561", "H 1.306 -4.121 0.082", "H 2.194 -2.162 -0.993", "H 2.843 -2.695 1.263", "H -2.436 -2.869 -0.690", "H -2.952 -0.484 -0.168", "H -1.267 -1.039 -1.921", "H 1.252 3.148 -0.064", "H -1.110 2.146 -2.649", "H 0.190 1.476 -3.112", "H 1.560 4.227 -1.148", "H -2.387 1.695 -0.753", "H 1.465 -0.236 -2.117", "H 1.190 1.034 -1.241"], "saddle 1": ["O 1.468 -0.221 -1.639", "Si 0.003 0.531 -1.329", "Si -0.350 1.472 0.790", "Si 0.001 3.788 0.696", "Si -2.560 1.122 1.477", "Ge 1.092 0.582 2.478", "O -0.355 -1.551 -0.092", "O -0.979 -3.196 -1.977", "O 2.062 -2.250 0.186", "O 0.976 -2.189 -3.678", "H 1.755 -0.927 -1.015", "H -1.199 -0.039 -1.985", "H 0.237 1.762 -2.177", "H -0.901 4.429 -0.300", "H -0.246 4.440 2.013", "H 1.402 4.098 0.297", "H -2.845 1.802 2.770", "H -3.523 1.641 0.468", "H -2.827 -0.332 1.658", "H 2.525 0.374 1.941", "H 1.181 1.549 3.681", "H 0.581 -0.776 3.003", "H -1.017 -1.511 0.612", "H -0.772 -4.083 -1.651", "H -0.765 -2.565 -1.196", "H 2.460 -1.835 0.965", "H 1.057 -2.038 0.243", "H 0.276 -2.625 -3.136", "H 1.265 -1.453 -3.102"], "intermediate 1": ["O -1.629 0.834 0.833", "Si -0.240 0.385 1.720", "Si 0.147 -1.455 -0.006", "Si -1.603 -2.694 -0.949", "Si 1.547 -3.107 0.895", "Ge 1.397 -0.770 -1.941", "O 0.711 3.044 -1.172", "O -0.067 4.078 1.343", "O -0.531 1.758 2.821", "O -1.567 1.609 -1.767", "H -2.107 1.571 1.247", "H -0.333 -0.667 2.777", "H 1.151 0.825 1.379", "H -2.520 -1.815 -1.735", "H -2.448 -3.346 0.096", "H -1.186 -3.787 -1.879", "H 0.886 -3.848 2.010", "H 2.005 -4.142 -0.079", "H 2.789 -2.515 1.478", "H 2.280 -1.876 -2.582", "H 2.372 0.393 -1.606", "H 0.500 -0.241 -3.092", "H -0.082 2.526 -1.456", "H 0.224 3.718 0.476", "H -0.234 3.280 1.898", "H 1.410 2.378 -1.076", "H 0.095 1.772 3.559", "H -1.343 0.858 -2.337", "H -1.623 1.234 -0.853"], "saddle 2": ["O -1.674 0.909 0.871", "Si -0.315 0.487 1.792", "Si 0.076 -1.502 -0.022", "Si -1.555 -2.885 -0.998", "Si 1.561 -3.102 0.850", "Ge 1.305 -0.820 -1.980", "O 0.783 3.067 -1.116", "O 0.033 4.158 1.378", "O -0.560 1.847 2.871", "O -1.525 1.693 -1.733", "H -2.163 1.653 1.262", "H -0.421 -0.603 2.795", "H 1.057 0.849 1.348", "H -2.540 -2.087 -1.790", "H -2.357 -3.611 0.033", "H -1.054 -3.941 -1.932", "H 0.957 -3.867 1.983", "H 2.053 -4.132 -0.116", "H 2.792 -2.464 1.412", "H 2.183 -1.911 -2.659", "H 2.285 0.347 -1.669", "H 0.387 -0.282 -3.114", "H -0.023 2.572 -1.402", "H 0.317 3.775 0.518", "H -0.179 3.378 1.938", "H 1.462 2.381 -1.018", "H 0.030 1.841 3.640", "H -1.306 0.947 -2.312", "H -1.609 1.304 -0.828"], "intermediate 2": ["O 0.455 1.506 1.961", "Si 0.078 2.962 1.265", "Si 1.251 -0.669 -0.355", "Si 3.430 -1.343 -0.924", "Si 0.272 -2.783 -0.652", "Ge 0.697 0.211 -2.532", "O -1.517 3.102 0.914", "O -2.846 -0.866 0.973", "O -1.545 0.054 3.200", "O -2.633 1.283 -0.683", "H 0.747 0.786 1.315", "H 0.368 4.014 2.261", "H 0.907 3.114 0.044", "H 4.354 -0.179 -1.109", "H 3.585 -2.155 -2.174", "H 4.062 -2.171 0.152", "H 0.513 -3.477 -1.958", "H -1.222 -2.746 -0.525", "H 0.712 -3.759 0.394", "H 1.084 -0.654 -3.771", "H 1.345 1.599 -2.806", "H -0.830 0.463 -2.728", "H -1.929 2.441 0.286", "H -2.353 -0.600 1.790", "H -2.329 -1.592 0.588", "H -0.800 0.585 2.831", "H -1.123 -0.630 3.742", "H -2.018 1.027 -1.390", "H -2.713 0.476 -0.110"], "saddle 3": ["O 1.689 0.649 -1.488", "Si 2.171 -0.710 -2.226", "Si -1.201 0.663 -0.407", "Si -2.963 1.049 -1.909", "Si -1.557 2.282 1.255", "Ge -1.919 -1.342 0.713", "O 1.471 -0.513 2.470", "O 2.608 1.383 0.891", "O 1.671 -2.722 0.884", "O 3.017 -1.753 -1.255", "H 0.442 0.641 -1.061", "H 0.974 -1.426 -2.761", "H 3.108 -0.422 -3.343", "H -4.309 1.093 -1.264", "H -2.805 2.344 -2.636", "H -3.039 -0.011 -2.958", "H -1.281 3.663 0.759", "H -0.648 2.065 2.419", "H -2.943 2.310 1.810", "H -3.461 -1.516 0.771", "H -1.377 -2.630 0.037", "H -1.434 -1.404 2.185", "H 2.297 1.141 -0.029", "H 0.530 -0.303 2.571", "H 1.845 0.222 1.917", "H 2.528 -2.132 -0.477", "H 2.262 2.274 1.049", "H 0.772 -2.962 0.609", "H 1.554 -1.935 1.478"], "the products' complex": ["O -2.657 -0.692 -0.844", "Si -2.629 -0.514 0.745", "Si 1.360 -0.156 0.357", "Si 3.044 1.006 -0.786", "Si 1.090 0.785 2.486", "Ge 1.914 -2.475 0.530", "O -2.400 1.053 1.264", "O -1.680 1.129 -2.424", "O -1.300 -2.690 -1.919", "O -1.079 2.818 -0.393", "H 0.108 -0.031 -0.427", "H -3.916 -0.899 1.406", "H -1.563 -1.359 1.370", "H 3.269 0.430 -2.140", "H 2.674 2.439 -0.946", "H 4.324 0.938 -0.032", "H 2.405 0.771 3.183", "H 0.122 0.019 3.312", "H 0.633 2.197 2.397", "H 0.911 -3.219 1.434", "H 3.327 -2.655 1.125", "H 1.891 -3.138 -0.865", "H -1.848 1.661 0.716", "H -2.408 1.448 -2.977", "H -2.087 0.417 -1.824", "H -0.364 -2.531 -1.735", "H -1.788 -1.924 -1.486", "H -1.232 2.272 -1.209", "H -0.117 2.902 -0.317"]}, "run_times": ["search by a learned potential (OrbMol-v2) plus a model of solvation (29 atoms): 927 s on 32 vCPUs (AMD EPYC).", "convergence of saddles, with the descents to their ends, by B3LYP-D4 in C-PCM water, in PySCF, 6 runs (29 atoms): 294 to 1,393 s each on 16 vCPUs (AMD EPYC, Intel Xeon).", "relaxation of the lowest candidates by B3LYP-D4 in C-PCM water, in PySCF, 4 runs (29 atoms): 526 to 785 s each on 16 vCPUs (AMD EPYC, Intel Xeon).", "vibrations by B3LYP-D4 in C-PCM water, in PySCF, 7 runs (29 atoms): 474 to 831 s each on 32 vCPUs (AMD EPYC).", "def2-TZVPD single points in PySCF, in four functionals in SMD water, and in ωB97M-V also in C-PCM and a vacuum, 15 runs (3 to 29 atoms): 18 to 1,607 s each on 4 vCPUs (AMD EPYC, Intel Xeon).", "search by a learned potential (OrbMol-v2) plus a model of solvation, 3 runs (11 to 18 atoms): 30 to 298 s each on 16 vCPUs (AMD EPYC, Intel Xeon).", "relaxation of the lowest candidates by B3LYP-D4 in C-PCM water, in PySCF (18 atoms): 177 s on 8 vCPUs (AMD EPYC).", "vibrations by B3LYP-D4 in C-PCM water, in PySCF, 2 runs (14 to 18 atoms): 124 to 247 s each on 16 vCPUs (AMD EPYC).", "relaxation of the lowest candidates by B3LYP-D4 in C-PCM water, in PySCF, 4 runs (3 to 14 atoms): 17 to 144 s each on 4 vCPUs (AMD EPYC).", "vibrations by B3LYP-D4 in C-PCM water, in PySCF, 3 runs (3 to 11 atoms): 7 to 101 s each on 4 vCPUs (AMD EPYC).", "search by a learned potential (OrbMol-v2) plus a model of solvation, 2 runs (3 to 7 atoms): 10 to 135 s each on 4 vCPUs (AMD EPYC)."]}